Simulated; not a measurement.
{"series": "A free film of polar orthorhombic (Pca2₁) Hf0.5Zr0.5O2 with (101) faces, 8 layers of cations thick, in a 1×2 cell, at its crystal's own lattice, with n × (F⁻ added on the polarisation's positive face and O replaced by F on its negative one) in the cell", "what_changes": "the number n", "about": "These values are gathered from the members' own records, and the series may have further members that aren't given here. A pair of members is compared in the methods that have both. The methods disagree on it if two put it in opposite orders, each by more than any stated margin, and it's otherwise too close to tell if one is within that margin. Signs are counted likewise. A percentage is null where the mean size is within the margin. Agreement between methods doesn't show that they're right.", "quantities": [{"quantity": "the film's energy over the compound's usual crystal, against free HF and H2O at 0 K, in meV per cation", "methods_and_checks": ["Single points, in VASP unless another code is named, on r²SCAN+rVV10 structures that the learned potential PET-MAD searched, at 0 K with static nuclei. One-shot HSE06 is HSE06's energy and levels on r²SCAN+rVV10's orbitals, without self-consistency. It hasn't been checked against measurements. A search with twice the effort, from another seed, found a lower form, by over 0.02 J/m², in 3 of 34 films with an ending or moved ions that keep their phase. The largest gain was 0.09 J/m², or 8% of their mean surface energy. The records give the forms so found, but a film with no such start may have missed as much."], "members": [{"member": "n = 1", "note": "Its faces have over 11 μC/cm² of uncancelled charge. The bare film that its change counts from is only metastable, 0.21 J/m² over one that has left the phase, in r²SCAN+rVV10.", "r²SCAN+rVV10": 523.2, "r²SCAN": 467.3, "PBEsol": 441.3, "LDA": 488.8, "one-shot HSE06": 441.3}, {"member": "n = 3", "note": "Its faces have over 11 μC/cm² of uncancelled charge. The bare film that its change counts from is only metastable, 0.21 J/m² over one that has left the phase, in r²SCAN+rVV10.", "r²SCAN+rVV10": 341.3, "r²SCAN": 294.4, "PBEsol": 286.1, "LDA": 324.7, "one-shot HSE06": 291.5}], "agreement": {"margin": 3.0, "all methods": {"on_each_member's_sign": {"agree": 2, "disagree": 0}, "on_each_pair's_order": {"agree": 1, "disagree": 0}}, "r²SCAN against r²SCAN+rVV10": {"on_each_member's_sign": {"agree": 2, "disagree": 0}, "on_each_pair's_order": {"agree": 1, "disagree": 0}, "mean_difference": -51.4, "mean_absolute_difference_as_percent_of_the_mean_size": 11.9, "mean_absolute_difference_in_changes_between_members_as_percent_of_their_mean_size": 4.9}, "PBEsol against r²SCAN+rVV10": {"on_each_member's_sign": {"agree": 2, "disagree": 0}, "on_each_pair's_order": {"agree": 1, "disagree": 0}, "mean_difference": -68.6, "mean_absolute_difference_as_percent_of_the_mean_size": 15.9, "mean_absolute_difference_in_changes_between_members_as_percent_of_their_mean_size": 14.7}, "LDA against r²SCAN+rVV10": {"on_each_member's_sign": {"agree": 2, "disagree": 0}, "on_each_pair's_order": {"agree": 1, "disagree": 0}, "mean_difference": -25.5, "mean_absolute_difference_as_percent_of_the_mean_size": 5.9, "mean_absolute_difference_in_changes_between_members_as_percent_of_their_mean_size": 9.8}, "one-shot HSE06 against r²SCAN+rVV10": {"on_each_member's_sign": {"agree": 2, "disagree": 0}, "on_each_pair's_order": {"agree": 1, "disagree": 0}, "mean_difference": -65.9, "mean_absolute_difference_as_percent_of_the_mean_size": 15.2, "mean_absolute_difference_in_changes_between_members_as_percent_of_their_mean_size": 17.6}}}, {"quantity": "the film's gap, in eV", "methods_and_checks": ["Single points, in VASP unless another code is named, on r²SCAN+rVV10 structures that the learned potential PET-MAD searched, at 0 K with static nuclei. One-shot HSE06 is HSE06's energy and levels on r²SCAN+rVV10's orbitals, without self-consistency. The crystals' ionisation energies in HSE06, one-shot or self-consistent, against 9 from photoemission on oxides and GaN: 7% off on average (our mark is 10%), and 3 are too large in size; the changes between them are 71% off (mark 50%), and 24 of 27 go the right way. This missed our marks. A search with twice the effort, from another seed, found a lower form, by over 0.02 J/m², in 3 of 34 films with an ending or moved ions that keep their phase. The largest gain was 0.09 J/m², or 8% of their mean surface energy. The records give the forms so found, but a film with no such start may have missed as much. One-shot gaps are wider than self-consistent ones by 10% in TiO2, 32% in CeO2, and within 5% of them in our other compounds that had both."], "members": [{"member": "n = 1", "note": "Its faces have over 11 μC/cm² of uncancelled charge. The bare film that its change counts from is only metastable, 0.21 J/m² over one that has left the phase, in r²SCAN+rVV10.", "r²SCAN+rVV10": 3.5, "one-shot HSE06": 4.66}, {"member": "n = 3", "note": "Its faces have over 11 μC/cm² of uncancelled charge. The bare film that its change counts from is only metastable, 0.21 J/m² over one that has left the phase, in r²SCAN+rVV10.", "r²SCAN+rVV10": 3.73, "one-shot HSE06": 4.9}], "agreement": {"margin": 0.05, "one-shot HSE06 against r²SCAN+rVV10": {"on_each_member's_sign": {"agree": 2, "disagree": 0}, "on_each_pair's_order": {"agree": 1, "disagree": 0}, "mean_difference": 1.17, "mean_absolute_difference_as_percent_of_the_mean_size": 32.2, "mean_absolute_difference_in_changes_between_members_as_percent_of_their_mean_size": 4.3}}}, {"quantity": "the energy of the change from the bare film, against free HF and H2O at 0 K, in eV for each pair of charges", "methods_and_checks": ["Single points, in VASP unless another code is named, on r²SCAN+rVV10 structures that the learned potential PET-MAD searched, at 0 K with static nuclei. One-shot HSE06 is HSE06's energy and levels on r²SCAN+rVV10's orbitals, without self-consistency. It hasn't been checked against measurements. A search with twice the effort, from another seed, found a lower form, by over 0.02 J/m², in 3 of 34 films with an ending or moved ions that keep their phase. The largest gain was 0.09 J/m², or 8% of their mean surface energy. The records give the forms so found, but a film with no such start may have missed as much."], "members": [{"member": "n = 1", "note": "Its faces have over 11 μC/cm² of uncancelled charge. The bare film that its change counts from is only metastable, 0.21 J/m² over one that has left the phase, in r²SCAN+rVV10.", "r²SCAN+rVV10": -4.775, "r²SCAN": -4.72, "PBEsol": -4.476, "LDA": -4.634, "one-shot HSE06": -4.563}, {"member": "n = 3", "note": "Its faces have over 11 μC/cm² of uncancelled charge. The bare film that its change counts from is only metastable, 0.21 J/m² over one that has left the phase, in r²SCAN+rVV10.", "r²SCAN+rVV10": -3.531, "r²SCAN": -3.418, "PBEsol": -3.148, "LDA": -3.294, "one-shot HSE06": -3.119}], "agreement": {"margin": 0.03, "all methods": {"on_each_member's_sign": {"agree": 2, "disagree": 0}, "on_each_pair's_order": {"agree": 1, "disagree": 0}}, "r²SCAN against r²SCAN+rVV10": {"on_each_member's_sign": {"agree": 2, "disagree": 0}, "on_each_pair's_order": {"agree": 1, "disagree": 0}, "mean_difference": 0.084, "mean_absolute_difference_as_percent_of_the_mean_size": 2.0, "mean_absolute_difference_in_changes_between_members_as_percent_of_their_mean_size": 4.7}, "PBEsol against r²SCAN+rVV10": {"on_each_member's_sign": {"agree": 2, "disagree": 0}, "on_each_pair's_order": {"agree": 1, "disagree": 0}, "mean_difference": 0.341, "mean_absolute_difference_as_percent_of_the_mean_size": 8.2, "mean_absolute_difference_in_changes_between_members_as_percent_of_their_mean_size": 6.8}, "LDA against r²SCAN+rVV10": {"on_each_member's_sign": {"agree": 2, "disagree": 0}, "on_each_pair's_order": {"agree": 1, "disagree": 0}, "mean_difference": 0.189, "mean_absolute_difference_as_percent_of_the_mean_size": 4.6, "mean_absolute_difference_in_changes_between_members_as_percent_of_their_mean_size": 7.7}, "one-shot HSE06 against r²SCAN+rVV10": {"on_each_member's_sign": {"agree": 2, "disagree": 0}, "on_each_pair's_order": {"agree": 1, "disagree": 0}, "mean_difference": 0.312, "mean_absolute_difference_as_percent_of_the_mean_size": 7.5, "mean_absolute_difference_in_changes_between_members_as_percent_of_their_mean_size": 16.1}}}, {"quantity": "the vacuum's level beside the polarisation's negative face, over that beside its positive one, in eV", "methods_and_checks": ["Single points, in VASP unless another code is named, on r²SCAN+rVV10 structures that the learned potential PET-MAD searched, at 0 K with static nuclei. One-shot HSE06 is HSE06's energy and levels on r²SCAN+rVV10's orbitals, without self-consistency. It hasn't been checked against measurements. A search with twice the effort, from another seed, found a lower form, by over 0.02 J/m², in 3 of 34 films with an ending or moved ions that keep their phase. The largest gain was 0.09 J/m², or 8% of their mean surface energy. The records give the forms so found, but a film with no such start may have missed as much."], "members": [{"member": "n = 1", "note": "Its faces have over 11 μC/cm² of uncancelled charge. The bare film that its change counts from is only metastable, 0.21 J/m² over one that has left the phase, in r²SCAN+rVV10.", "r²SCAN+rVV10": 0.55, "r²SCAN": 0.55, "PBEsol": 0.52, "LDA": 0.52}, {"member": "n = 3", "note": "Its faces have over 11 μC/cm² of uncancelled charge. The bare film that its change counts from is only metastable, 0.21 J/m² over one that has left the phase, in r²SCAN+rVV10.", "r²SCAN+rVV10": -0.31, "r²SCAN": -0.32, "PBEsol": -0.27, "LDA": -0.27}], "agreement": {"margin": 0.05, "all methods": {"on_each_member's_sign": {"agree": 2, "disagree": 0}, "on_each_pair's_order": {"agree": 1, "disagree": 0}}, "r²SCAN against r²SCAN+rVV10": {"on_each_member's_sign": {"agree": 2, "disagree": 0}, "on_each_pair's_order": {"agree": 1, "disagree": 0}, "mean_difference": -0.005, "mean_absolute_difference_as_percent_of_the_mean_size": 1.2, "mean_absolute_difference_in_changes_between_members_as_percent_of_their_mean_size": 1.2}, "PBEsol against r²SCAN+rVV10": {"on_each_member's_sign": {"agree": 2, "disagree": 0}, "on_each_pair's_order": {"agree": 1, "disagree": 0}, "mean_difference": 0.005, "mean_absolute_difference_as_percent_of_the_mean_size": 8.1, "mean_absolute_difference_in_changes_between_members_as_percent_of_their_mean_size": 8.1}, "LDA against r²SCAN+rVV10": {"on_each_member's_sign": {"agree": 2, "disagree": 0}, "on_each_pair's_order": {"agree": 1, "disagree": 0}, "mean_difference": 0.005, "mean_absolute_difference_as_percent_of_the_mean_size": 8.1, "mean_absolute_difference_in_changes_between_members_as_percent_of_their_mean_size": 8.1}}}, {"quantity": "the polar shift in the film's middle, as a percentage of the crystal's", "methods_and_checks": ["Single points, in VASP unless another code is named, on r²SCAN+rVV10 structures that the learned potential PET-MAD searched, at 0 K with static nuclei. One-shot HSE06 is HSE06's energy and levels on r²SCAN+rVV10's orbitals, without self-consistency. It hasn't been checked against measurements. A search with twice the effort, from another seed, found a lower form, by over 0.02 J/m², in 3 of 34 films with an ending or moved ions that keep their phase. The largest gain was 0.09 J/m², or 8% of their mean surface energy. The records give the forms so found, but a film with no such start may have missed as much."], "members": [{"member": "n = 1", "note": "Its faces have over 11 μC/cm² of uncancelled charge. The bare film that its change counts from is only metastable, 0.21 J/m² over one that has left the phase, in r²SCAN+rVV10.", "r²SCAN+rVV10": 81.0}, {"member": "n = 3", "note": "Its faces have over 11 μC/cm² of uncancelled charge. The bare film that its change counts from is only metastable, 0.21 J/m² over one that has left the phase, in r²SCAN+rVV10.", "r²SCAN+rVV10": 146.0}]}]}